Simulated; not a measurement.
{"formula": "Ca3CuSn3", "space_group": "C2/m", "property": "Mössbauer parameters", "of": {"nucleus": "119Sn"}, "method": {"name": "r²SCAN", "program": "dft", "known_error": "In our tests its isomer shifts missed 27 measured ones by 0.12 mm/s on average, and its splittings were typically a quarter off, and too large for tin(II)."}, "notes": ["The parameters are for atoms at rest. Velocities are for the γ ray of 23.87 keV. The splitting has the sign of eQVzz, for the excited level's tabulated quadrupole moment Q of −132 mb (Stone, IAEA, INDC(NDS)-0833, 2021). A site's number counts its element's sites in the structure's order.", "The isomer shift is against CaSnO₃ or SnO₂, from the density at the nucleus by a straight line that is fitted to the measured shifts of 27 sites. How well it ranks similar crystals hasn't been tested.", "Spin–orbit coupling is left out, which can move the gradients at and beside Sn. In our tests it moved some heavy elements' by next to nothing, and Bi's in Bi₂Se₃ by over half.", "Where the asymmetry is near 1, the signs and Vzz's axis say little."], "values": {"sites": {"Sn1": {"isomer_shift_mm_per_s": 1.89, "quadrupole_splitting_mm_per_s": -1.3, "Vzz_1e21_V_per_m2": 15.7, "asymmetry": 0.09, "Vzz_axis": "along a"}, "Sn2": {"isomer_shift_mm_per_s": 1.96, "quadrupole_splitting_mm_per_s": 1.33, "Vzz_1e21_V_per_m2": 13.9, "asymmetry": 1.0}, "Sn3": {"isomer_shift_mm_per_s": 1.92, "quadrupole_splitting_mm_per_s": -1.57, "Vzz_1e21_V_per_m2": 18.9, "asymmetry": 0.13, "Vzz_axis": "towards a neighbouring Sn"}}, "mean_isomer_shift_mm_per_s": 1.92}, "structure": {"cell": {"a": 11.226, "b": 4.65, "c": 15.263, "beta": 109.96}, "sites": [["Ca", "4i", 0.0387, 0, 0.3875], ["Ca", "4i", 0.0943, 0, 0.9176], ["Ca", "4i", 0.2439, 0, 0.2341], ["Cu", "4i", 0.2552, 0, 0.6034], ["Sn", "4i", 0.3594, 0, 0.4568], ["Sn", "4i", 0.3816, 0, 0.9227], ["Sn", "4i", 0.4609, 0, 0.7588]], "relaxed_in": "r²SCAN", "starting_structure": "a calculated one from the Alexandria database"}, "ground_state": {"method": "r²SCAN", "program": "dft", "energy_above_hull_meV_per_atom": 0, "magnetic_order": "none"}, "notes_on_the_results": {"notes": ["At Sn2 the asymmetry is so near 1 that the quadrupole splitting and Vzz have no sign.", "By Löwdin's projections, Sn1's valence shell holds 1.47 s and 3.28 p electrons, of which the p orbital along the axis of Vzz holds 0.92 electrons, and the two across it 1.18 each on average; Sn2's valence shell holds 1.42 s and 3.19 p electrons, of which the p orbital along the axis of Vzz holds 0.88 electrons, and the two across it 1.16 each on average; Sn3's valence shell holds 1.44 s and 3.37 p electrons, of which the p orbital along the axis of Vzz holds 0.88 electrons, and the two across it 1.24 each on average. These counts move charge from anions to cations, so they compare only between sites with like neighbours, and to about 0.03 electron. In our tests such counts followed large changes of a gradient, but not always those of about 10%. In a few test crystals an s electron was worth about +3.6 mm/s of shift, and a p electron −0.4."]}, "run_times": {"this_property": ["r²SCAN single point with electric field gradients, 2 runs (14 atoms): 20 s (288 k-points) and 28 s (540 k-points) on 16 vCPUs (AMD EPYC).", "r²SCAN single point (14 atoms, 288 k-points): 26 s on 16 vCPUs (AMD EPYC).", "Together these used 20 vCPU-minutes."]}}